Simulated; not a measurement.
{"formula": "BaMnO3", "space_group": "P6_3/mmc", "property": "relaxed structure and formation energy", "method": {"name": "r²SCAN+U (U = 1.7 eV on Mn)", "program": "dft", "known_error": "On oxides and halides with a U in our tests, it missed measured formation enthalpies by 0.03 eV per atom and volumes by 1% on average. Its competing phases and elements may have used one too. Put on one zero, their energies agreed within 0.13 meV per atom in nine of ten, but about one magnetic run in fifty ended in another state."}, "notes": ["A learned potential took the relaxation's first steps, and DFT finished it. No distortion of lower symmetry was looked for, except any that an order of spins or orbitals brings, so the crystal may be unstable against one.", "The hull is built from a list of measured and predicted phases of these elements, in the same method. Most of those were relaxed by a learned potential and then loosely by DFT, which in a few left the potential's cell as it was.", "The energies of the metals with a U, and of O₂, F₂ and Cl₂, each have a shift that is fitted to measured formation enthalpies.", "The formation energy is relative to bcc Ba, Mn's fitted energy and O₂'s fitted energy.", "Its gap is called direct or indirect in the zone of the magnetic cell, which is twice as large as the crystal's primitive cell and folds its bands.", "In our tests on oxides, the gap in r²SCAN with a U missed measured ones by 0.5 eV on average, and was about as often too wide as too narrow.", "r²SCAN+U can choose the wrong magnetic order, or give one to a crystal that really has none."], "structure": {"cell": {"a": 5.715, "c": 4.842}, "sites": [["Ba", "2c", "1/3", "2/3", 0.25], ["Mn", "2a", 0, 0, 0], ["O", "6h", 0.8517, 0.7034, 0.25]], "relaxed_in": "r²SCAN+U (U = 1.7 eV on Mn)", "before_relaxation": {"source": "a measured one from the Crystallography Open Database", "space_group": "P6_3/mmc", "cell": {"a": 5.699, "c": 4.815}, "sites": [["Ba", "2c", "1/3", "2/3", 0.25], ["Mn", "2a", 0, 0, 0], ["O", "6h", 0.8505, 0.701, 0.25]]}}, "values": {"formation_energy_eV_per_atom": -2.539, "energy_above_hull_meV_per_atom": 0, "band_gap_eV": 2.75, "gap_is_direct": true, "least_direct_gap_eV": 2.75, "density_g_per_cm3": 5.83, "volume_Å3_per_atom": 13.69, "magnetic_order": "antiferromagnetic", "kind_of_order_is_decided_in_this_method": true, "net_moment_μB_per_formula_unit": 0.0, "dimensions_of_bonding": 3, "is_polar": false, "nearest_neighbours_Å": {"Mn–O": 1.9, "Ba–O": 2.86}, "neighbours": {"Ba": "12 O (6 at 2.86 and 6 at 3.04 Å) [BaO₁₂ anticuboctahedron]", "Mn": "6 O at 1.90 Å [MnO₆ octahedron, angles 84 to 96°]", "O": "2 Mn at 1.90 Å (79° apart) and 4 Ba (2 at 2.86 and 2 at 3.04 Å)"}, "shortest_distances_of_other_pairs_Å": {"Mn–Mn": 2.42, "Ba–Mn": 3.51}, "lowest_mixture_of_other_formulas": [{"formula": "Ba6Mn5O16", "space_group": "Cmce", "share_of_atoms": 0.879, "formation_energy_eV_per_atom": -2.586, "structure_is_from": "the Materials Project"}, {"formula": "BaMn8O16", "space_group": "P-1", "share_of_atoms": 0.116, "formation_energy_eV_per_atom": -2.064, "structure_is_by_analogy": true}, {"formula": "O2", "share_of_atoms": 0.005}], "energy_above_that_mixture_meV_per_atom": -26}, "measured": ["Measured at an unlisted temperature: a = 5.699 Å and c = 4.815 Å (Cussen and Battle, Chemistry of Materials 12, 831, 2000; COD 4002228). The relaxed volume is 1.1% larger. In the measured cell, the relaxed fractional coordinates put every atom within 0.02 Å of its measured place.", "The measured highest Raman-active phonon that isn't an LO mode is 660 cm⁻¹, by Raman scattering, on a single crystal (Stanislavchuk et al., Physical Review B, 2015).", "Measured on BaMnO3 (β, hexagonal, P63/mmc): density 6.07 g/cm³ (pycnometry).", "Measured on BaMnO3 (β, hexagonal, P63/mmc): density 6.11 g/cm³ (X-ray density).", "Measured: volume 13.54 Å³/atom (diffraction)."], "notes_on_the_results": {"notes": ["Through its 12 O, Ba shares faces with 8 Ba and 6 Mn, and corners with 6 Ba and 6 Mn. Through its 6 O, Mn shares faces with 6 Ba and 2 Mn, and corners with 6 Ba.", "Another structure of this formula, one from the Materials Project in space group R-3m, lies 1 meV per atom below the crystal, which counts as a tie, and its volume is about 5% smaller.", "The relaxed crystal is itself among the listed phases, one from the Materials Project, and the Materials Project or the COD lists a sample in its space group.", "Occupations of the d shells' natural orbitals, out of 1 for each spin, with U = 1.7 eV on Mn: Mn, majority 0.99 × 2, 0.98, 0.49 × 2 and minority 0.34 × 2, 0.16, 0.14 × 2."]}, "run_times": {"relaxation_and_ground_state": ["r²SCAN+U single point, 11 runs: from 6 s (10 atoms, 80 k-points, light settings) to 43 s (20 atoms, 144 k-points, spin-polarised) on 4 vCPUs, summing to 2.8 min.", "r²SCAN+U relaxation, 2 runs (spin-polarised): 10 s (10 atoms, 80 k-points, 5 steps) and 25 s (20 atoms, 36 k-points, 8 steps) on 4 vCPUs.", "r²SCAN+U relaxation (20 atoms, 32 k-points, spin-polarised, 5 steps): 12 s on 16 vCPUs (AMD EPYC).", "r²SCAN+U single point with band energies (20 atoms, 144 k-points, bands at 72 k-points, spin-polarised): 4 s on one H100 GPU.", "r²SCAN+U single point with band energies (20 atoms, 144 k-points, bands at 4 k-points, spin-polarised): 93 s on 4 vCPUs (AMD EPYC 7R43).", "Together these used 23 vCPU-minutes and 4 s of an H100."]}}